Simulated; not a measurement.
{"film": "amorphous In–Ga–Zn oxide (In:Ga:Zn = 1:3:2)", "atoms_in_a_cell": {"In": 12, "Ga": 36, "Zn": 24, "O": 96}, "method": "Plane-wave PAW calculations in our DFT code, on periodic amorphous cells of about 72 metal atoms, which a learned potential quenched and r²SCAN relaxed. The other methods are single points there, and the nuclei are at rest. DD-PBE0 has 1/ε∞ of exact exchange, and HISS is a double range-separated hybrid. DD-RSH-CAM has Thomas and Fermi's range here, counting the d shells, which isn't fitted to ε(q) as the published method's is. In the gaps that share is 0.294 and that range 1.29 Å⁻¹, while for ε∞ DD-PBE0's share is 1.11 over r²SCAN's ε∞ of the cell. The structures are from the one k-point (¼, ¼, ¼), and the levels and masses from a 2×2×2 mesh that includes Γ. Permittivities are by perturbation theory, with the field on a shifted 2×2×2 mesh. The middle of the smooth cutoff is at 540 eV, or 510 in the hybrids and 570 in TASK, and the ageing's trials were at 330.", "film's_making": "The film is modelled by 8 cubic, periodic and stoichiometric cells of 168 atoms, with no surface and no hydrogen of their own. A learned potential cooled each from a melt, at 10 K/ps from 1,900 to 700 K, at no pressure. r²SCAN relaxed the cells to zero pressure, though a cube keeps a shear stress of about 1 GPa, and aged them: it put a vacancy (neutral, and +2) or a proton at each O, or a hydride beside each metal atom, relaxed, undid that and relaxed again, and kept any form that was over 0.04 eV lower with no O–O or metal–metal bond. A wider search can still find lower ones. A sputtered or ALD film isn't made so, and its structure may differ.", "definitions": "The gap is from the highest filled level to the lowest empty one. The former is a localised tail state, so it isn't a Tauc gap. An edge's zero is the electrostatic potential within 0.5 Å of the O nuclei, less the free atom's, as a mean. It depends on the PAW datasets, so only changes between films in one method mean anything. Those aren't band offsets, since the zero moves with O's neighbours, as a core level does. The mass is the mean of three at the conduction band's minimum, with no carriers. The ions' part is harmonic and at fixed strain, and one soft mode can raise it greatly, so a film's is its cells' median. A metal atom is bonded to each O within 2.65 Å for In, 2.4 for Ga and 2.5 for Zn. The number of atoms that a state is spread over is the inverse of the sum of their shares' squares. Bragg strength is the mean of the three largest |⟨exp(ik·r)⟩|², and crystal-like atoms are counted by Steinhardt's q₆, each for the more ordered of the cations and the anions. A cell that passed 0.35 or 25% was dropped.", "known_errors": "In one cell of InGaZnO₄, Γ alone gave gaps within 0.05 eV (1.1%) of this mesh's in r²SCAN, TASK, HSE06, PBE0, DD-RSH-CAM and G₀W₀, and finer meshes raised r²SCAN's ε∞ by 0.4%. G₀W₀'s gap there, at Γ, was 21% wider from HSE06 than from r²SCAN. Before any ageing, eight cells of InGaZnO₄ that were three times as large had mean gaps at Γ 11 ± 4% narrower in r²SCAN and 7 ± 2% in HSE06 than eight of this size (with standard errors). So the gap isn't converged in size, probably since a larger cell holds a deeper tail state. In r²SCAN those cells were 1.3 ± 0.8% denser, and their mean bonds 0.1 to 0.2% longer. For ten cells drawn at random across the films, r²SCAN in VASP (at 600 eV, with its own PAW datasets) gave gaps at Γ 1.2 to 2.7% narrower than our DFT code's, and pressures of 0.8 to 1.1 GPa, which our DFT code's stiffnesses turn into 0.8 to 1.2% more volume. With harder datasets, at 750 eV and Γ alone, one of them had −0.6 GPa.", "lab_check": "Against measured films, r²SCAN's densities of InGaZnO₄, In₂O₃ and Ga₂O₃ were 2.3% off and the peaks of six bond lengths 0.9% (root mean squares), within our bars of 5 and 2%. Ten measured gaps, of eight compositions from In:Ga:Zn 1:0:1 to Ga₂O₃, were compared with the nearest of ours. On average HSE06's were 21% too narrow, which misses our bar of 15%, r²SCAN's 56%, TASK's 25% and those of G₀W₀ on r²SCAN 6%, while HISS's were 8% too wide, DD-PBE0's 9% and DD-RSH-CAM's 34%. A measured gap is an extrapolated onset, which leaves out the tail states that set these. HSE06's changes with composition were off by 18% of the measured changes (0.14 eV), within our bar of 50%. With no bar set, for InGaZnO₄ and Ga₂O₃ the root of DD-PBE0's ε∞ was 3 to 5% under the refractive index at 620 to 980 nm, and that ε∞ with the ions' part was 1 and 10% over the static permittivity. The masses and edges weren't checked.", "cell": 1, "structure_in_r²SCAN": {"cube's_side_Å": 12.8171, "positions_Å": ["In 4.680 4.843 6.536", "In 6.482 7.223 8.646", "In 0.292 8.859 1.129", "In 11.681 4.514 6.858", "In 8.627 11.849 6.090", "In 7.719 0.641 9.373", "In 11.494 9.687 4.056", "In 10.930 6.956 2.608", "In 3.147 12.488 6.415", "In 2.751 2.489 4.461", "In 8.920 2.416 6.130", "In 6.907 5.915 11.971", "Ga 8.217 9.743 3.882", "Ga 9.740 0.584 0.920", "Ga 12.127 2.092 12.378", "Ga 8.122 11.482 11.624", "Ga 0.948 12.173 4.512", "Ga 5.671 2.195 4.270", "Ga 5.864 1.732 7.244", "Ga 7.299 7.012 2.321", "Ga 10.350 2.702 8.842", "Ga 8.858 10.277 8.570", "Ga 1.728 3.537 8.297", "Ga 3.151 10.161 3.174", "Ga 5.548 11.528 4.447", "Ga 2.891 5.081 0.738", "Ga 3.326 7.764 8.419", "Ga 2.226 7.434 3.344", "Ga 1.765 7.044 11.449", "Ga 0.101 2.392 2.565", "Ga 2.039 2.866 11.207", "Ga 6.649 0.694 2.083", "Ga 3.278 10.243 0.120", "Ga 9.370 9.063 1.188", "Ga 10.848 12.218 9.191", "Ga 5.439 0.014 12.166", "Ga 4.329 2.707 1.243", "Ga 1.385 0.153 9.119", "Ga 3.369 10.753 9.836", "Ga 10.484 3.900 3.624", "Ga 4.609 5.483 3.434", "Ga 0.008 5.143 0.655", "Ga 10.825 0.542 4.000", "Ga 7.637 4.704 4.325", "Ga 1.794 6.028 6.202", "Ga 12.535 12.148 1.698", "Ga 11.000 10.789 12.192", "Ga 11.009 7.822 8.831", "Zn 2.684 0.105 2.085", "Zn 8.340 8.450 10.996", "Zn 1.490 12.490 11.949", "Zn 12.406 4.785 10.304", "Zn 7.748 3.342 1.650", "Zn 12.321 10.591 7.293", "Zn 9.076 3.043 11.581", "Zn 9.498 5.605 10.015", "Zn 8.944 5.628 7.090", "Zn 6.239 10.316 1.571", "Zn 6.470 7.392 5.375", "Zn 5.696 10.108 7.233", "Zn 12.754 1.100 6.773", "Zn 11.614 7.391 5.887", "Zn 5.460 9.180 11.436", "Zn 10.731 7.197 11.989", "Zn 1.612 9.261 5.945", "Zn 7.190 3.973 8.907", "Zn 4.469 7.583 0.880", "Zn 6.202 3.000 11.493", "Zn 3.973 5.348 10.001", "Zn 0.662 5.178 3.667", "Zn 0.261 9.804 10.357", "Zn 4.042 0.726 9.788", "O 2.823 3.354 12.791", "O 3.454 9.495 11.244", "O 12.300 9.098 8.715", "O 11.039 9.111 2.010", "O 0.006 5.810 5.727", "O 10.797 12.646 2.253", "O 7.215 3.001 4.953", "O 9.004 7.290 1.668", "O 6.341 7.061 0.759", "O 9.026 3.619 7.850", "O 5.072 1.819 12.520", "O 6.374 7.678 10.632", "O 6.081 0.378 3.811", "O 2.291 1.065 10.662", "O 7.687 5.826 5.735", "O 1.816 0.935 5.433", "O 0.757 5.453 11.754", "O 12.573 3.281 0.950", "O 4.891 6.293 5.142", "O 5.641 1.069 8.926", "O 0.208 4.576 8.466", "O 2.908 12.033 0.387", "O 4.573 11.918 10.835", "O 4.611 6.322 8.230", "O 7.649 1.020 7.190", "O 11.385 2.460 7.300", "O 9.268 8.609 9.172", "O 2.295 5.919 4.431", "O 1.559 11.304 10.305", "O 11.247 6.606 10.198", "O 4.294 4.505 1.765", "O 7.184 10.869 4.893", "O 9.345 0.701 5.042", "O 7.253 8.167 3.780", "O 6.516 8.391 7.015", "O 4.682 1.426 5.866", "O 12.760 0.438 0.012", "O 1.429 5.445 1.752", "O 11.713 6.612 0.661", "O 11.684 5.064 2.945", "O 2.604 6.844 9.841", "O 2.813 3.759 9.781", "O 10.447 3.893 10.282", "O 12.518 10.761 0.421", "O 8.890 11.562 9.927", "O 3.068 12.289 8.500", "O 12.121 0.060 5.190", "O 12.558 12.456 8.310", "O 4.976 10.439 3.097", "O 8.302 1.337 1.684", "O 4.924 9.449 0.508", "O 12.425 9.181 5.894", "O 3.450 1.765 2.568", "O 5.856 3.558 7.583", "O 10.123 4.099 5.416", "O 7.691 2.636 10.223", "O 8.846 6.618 11.553", "O 6.025 2.474 2.298", "O 10.683 6.521 7.442", "O 8.119 10.108 2.022", "O 4.462 3.718 4.503", "O 9.939 1.009 9.357", "O 6.517 5.490 3.073", "O 1.395 11.193 6.176", "O 7.654 3.961 12.652", "O 7.439 10.990 7.691", "O 7.303 9.901 11.798", "O 0.185 2.854 10.979", "O 2.702 11.853 3.727", "O 4.713 11.252 6.043", "O 9.697 10.565 4.635", "O 11.184 2.244 3.287", "O 7.955 5.793 8.831", "O 8.840 4.291 2.946", "O 9.563 11.830 12.750", "O 2.158 7.643 6.998", "O 2.579 4.441 6.856", "O 0.752 0.661 2.576", "O 10.491 7.786 4.414", "O 4.055 9.484 8.563", "O 5.660 4.746 10.742", "O 6.000 12.213 0.992", "O 0.964 3.279 3.887", "O 11.575 11.179 10.544", "O 3.836 6.991 2.567", "O 0.079 11.018 3.235", "O 7.148 0.183 11.407", "O 0.690 8.497 11.847", "O 2.355 9.500 1.561", "O 10.299 1.905 12.561", "O 2.644 8.909 4.373", "O 3.249 6.561 12.512", "O 10.241 11.207 7.639", "O 10.060 9.132 12.254", "O 0.439 7.769 2.898", "O 1.396 1.748 8.039"], "greatest_shear_stress_from_being_held_cubic_GPa": 0.9}, "network_in_r²SCAN": {"percent_of_atoms_by_their_number_of_bonds": {"In": {"4": 8, "5": 67, "6": 25}, "Ga": {"4": 78, "5": 19, "6": 3}, "Zn": {"4": 79, "5": 21}, "O": {"3": 71, "4": 29}}, "bonds'_quartiles_Å": {"In–O": [2.086, 2.148, 2.202], "Ga–O": [1.841, 1.864, 1.904], "Zn–O": [1.945, 1.986, 2.045]}, "percent_of_linked_polyhedra_that_share": {"a corner": 88, "an edge": 12, "a face": 0}, "radius_of_a_cell's_widest_void_to_the_nuclei_Å": 2.6, "Bragg_strength": 0.13, "percent_of_crystal-like_atoms": 1, "mean_Bader_charges_e": {"In": 1.94, "Ga": 1.94, "Zn": 1.33, "O": -1.3}}, "edge_states_in_HSE06": {"highest_filled": {"atoms_that_it_is_spread_over": 13, "percent_on": {"In": 2, "Ga": 1, "Zn": 12, "O": 85}}, "lowest_empty": {"atoms_that_it_is_spread_over": 148, "percent_on": {"In": 13, "Ga": 20, "Zn": 16, "O": 51}}}, "warnings_on_these_values": ["permittivities: soft_polar_mode"], "values": {"gap, in eV": {"r²SCAN": 1.62, "TASK": 2.64, "HSE06": 2.77, "HISS": 3.68, "DD-PBE0": 3.9, "DD-RSH-CAM": 4.65, "G₀W₀ on r²SCAN": 3.32}, "valence edge against a reference at the O atoms, in eV": {"r²SCAN": -10.12, "TASK": -10.6, "HSE06": -10.95, "HISS": -11.95, "DD-PBE0": -11.68, "DD-RSH-CAM": -12.44}, "conduction edge against a reference at the O atoms, in eV": {"r²SCAN": -8.49, "TASK": -7.96, "HSE06": -8.18, "HISS": -8.26, "DD-PBE0": -7.78, "DD-RSH-CAM": -7.79}, "electron's effective mass, in m₀": {"r²SCAN": 0.257, "TASK": 0.315, "HSE06": 0.281}, "optical permittivity ε∞": {"r²SCAN": 3.83, "DD-PBE0": 3.44}, "ions' part of the static permittivity": {"r²SCAN": 7.9}, "density, in g/cm³": {"r²SCAN": 5.51}, "mean In–O bond, in Å": {"r²SCAN": 2.165}, "mean Ga–O bond, in Å": {"r²SCAN": 1.883}, "mean Zn–O bond, in Å": {"r²SCAN": 2.008}, "mean number of bonds of In": {"r²SCAN": 5.17}, "mean number of bonds of Ga": {"r²SCAN": 4.25}, "mean number of bonds of Zn": {"r²SCAN": 4.21}, "mean number of bonds of O": {"r²SCAN": 3.29}}, "ageing_in_r²SCAN": {"trials": 387, "of_which_lowered_the_cell": 2, "lower_forms_taken": 1, "each_cell's_fall_in_energy_eV": [0.18], "like_trials_afterwards_at_random_sites": 24, "falls_of_over_0.04_eV_in_those": []}, "note_on_the_runs": "A run of the ageing, or of its test, holds dozens to hundreds of relaxations, of which only the longest gives the steps and atoms below. A figure in a warning there is one run's.", "run_times": ["anneals by molecular dynamics, and relaxations with a learned potential, and not DFT, 7 runs (168 atoms): 122 to 1,070 s each on one shared H100.", "r²SCAN relaxation of the atoms and the volume, in our DFT code, 2 runs (168 atoms): 10 to 12 s each on one H200.", "r²SCAN relaxations that age the cell, in our DFT code, 2 runs (167 atoms): 223 to 1,210 s each on one H200.", "permittivities by perturbation theory, in r²SCAN and then DD-PBE0, in our DFT code (168 atoms): 161 s on one H200.", "single points in r²SCAN, TASK, HSE06, HISS, DD-PBE0, DD-RSH-CAM, with the search for lower states, in our DFT code (168 atoms): 194 s on one H200.", "G₀W₀ on r²SCAN, in our DFT code (168 atoms): 38 s on one H200.", "effective masses by perturbation theory, in r²SCAN, TASK and HSE06, in our DFT code (168 atoms): 21 s on one H200.", "r²SCAN relaxations that test the cell's ageing, in our DFT code (167 atoms): 88 s on one H200."]}